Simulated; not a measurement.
{"formula": "Ba5V5O14", "space_group": "C2/m", "property": "a calculation that gave no result", "of": {"calculation": "a random alloy's supercell", "settings": {"element": "V", "by": "Co", "share": 0.25}}, "method": {"name": "a random alloy's supercell, for the crystal as relaxed in r²SCAN+U (U = 1 eV on V)", "program": "dft"}, "notes": ["The remaining notes are on the crystal's structure and ground state.", "In our tests on oxides, the gap in r²SCAN with a U missed measured ones by 0.5 eV on average, and was about as often too wide as too narrow.", "r²SCAN+U can choose the wrong magnetic order, or give one to a crystal that really has none.", "With a U, an order of the d orbitals can distort a crystal far more than it really does."], "caution": "Some of these results are doubtful; see the notes after them.", "structure": {"cell": {"a": 10.06, "b": 5.773, "c": 12.056, "beta": 90.17}, "sites": [["Ba", "2a", 0, 0, 0], ["Ba", "4i", 0.3331, 0, 0.5701], ["Ba", "4i", 0.3337, 0, 0.2395], ["V", "2c", 0, 0, 0.5], ["V", "4i", 0.0019, 0, 0.2873], ["V", "4i", 0.3324, 0, 0.8689], ["O", "4i", 0.1545, 0, 0.3963], ["O", "4i", 0.1696, 0, 0.816], ["O", "4i", 0.3332, 0, 0.0091], ["O", "8j", 0.0761, 0.2268, 0.6016], ["O", "8j", 0.0861, 0.2554, 0.1839]], "relaxed_in": "r²SCAN+U (U = 1 eV on V)", "starting_structure": "a calculated one from the Materials Project"}, "ground_state": {"method": "r²SCAN+U", "program": "dft", "energy_above_hull_meV_per_atom": 3, "magnetic_order": "ferromagnetic", "kind_of_order_is_decided_in_this_method": false}, "notes_on_the_results": {"notes": ["Those differ slightly, which adds to the error of any difference between the runs, and can by itself fail a check.", "It was stopped before it finished.", "The remaining notes are on the crystal's structure and ground state.", "The crystal's structure is within 0.1 Å of space group P-3m1.", "The crystal's relaxation began in space group P-3m1 with 24 atoms in the primitive cell, and didn't keep that symmetry.", "The lowest calculated mixture of competing phases rests on the fitted energy of V, with which that metal's compounds are usually off by 0.1 eV for each of its atoms, and seldom by over 0.3. Alloys and other metal-rich compounds of V are left out in r²SCAN+U, and one of them might lower the mixture.", "The magnetic order is undecided, since the lowest states are too close to rank with confidence."]}, "run_times": {"this_calculation": ["The learned potential PET-OMat, first guess at the structure, which DFT may not use (24 atoms): 13 s on 4 vCPUs (AMD EPYC).", "r²SCAN+U single point, 20 runs (24 atoms): from 18 s (16 k-points, spin-polarised, light settings) to 3.4 min (30 k-points, spin-polarised) on 4 vCPUs (AMD EPYC), summing to 20 min.", "r²SCAN+U single point, 19 runs (spin-polarised): from 15 s (48 atoms, 16 k-points, light settings) to 66 s (24 atoms, 72 k-points, light settings) on 16 vCPUs (AMD EPYC), summing to 12 min.", "r²SCAN+U single point, with its SCF unconverged (24 atoms, 30 k-points, spin-polarised): 3.3 min on 4 vCPUs (AMD EPYC).", "r²SCAN+U single point, with its SCF unconverged, 2 runs (96 atoms, 48 k-points, spin-polarised): 2.0 to 3.8 h each on 32 vCPUs (AMD EPYC).", "r²SCAN+U single point (24 atoms, 30 k-points, spin-polarised): 2.3 min on 4 vCPUs (AMD EPYC).", "r²SCAN+U single point, 6 runs (24 atoms, spin-polarised): from 67 s to 6.1 min (both of those: 72 k-points, light settings) on 16 vCPUs (AMD EPYC), summing to 20 min.", "r²SCAN+U search for the lowest filling of the orbitals, 4 runs (24 atoms, 9 k-points, spin-polarised, light settings): 38 s to 27 min each on 4 vCPUs (AMD EPYC), summing to 53 min.", "r²SCAN+U relaxation, 12 runs: from 19 s (24 atoms, 30 k-points, 9 steps) to 2.4 min (24 atoms, 50 k-points, spin-polarised, 11 steps) on 16 vCPUs (AMD EPYC), summing to 11 min.", "r²SCAN+U single point with band energies, 2 runs (24 atoms, 120 k-points, spin-polarised): 35 s (bands at 34 k-points) and 38 s (bands at 74 k-points) on 16 vCPUs (AMD EPYC).", "The learned potential PET-OMat, relaxations of the shaken end members, with the choice of their supercell (96 atoms): 1.9 min on 4 vCPUs (AMD EPYC).", "icet and the learned potential PET-OMat, search for a special quasirandom structure, and its relaxation to start DFT from (96 atoms): 97 s on 4 vCPUs (AMD EPYC).", "r²SCAN+U relaxation, unconverged (96 atoms, 3×3×3 k-mesh, spin-polarised, 6 steps): 45 min on 32 vCPUs (AMD EPYC).", "r²SCAN+U relaxation, with its SCF unconverged, 5 runs (96 atoms, 3×3×3 k-mesh, spin-polarised): 42 to 54 min each on 32 vCPUs (AMD EPYC), summing to 4.2 h.", "r²SCAN+U relaxation, unconverged, 4 runs (96 atoms, 3×3×3 k-mesh, spin-polarised, 6 steps): 3.2 to 5.8 h each on 32 vCPUs, summing to 19 h.", "r²SCAN+U relaxation (96 atoms, 3×3×3 k-mesh, spin-polarised, 6 steps): 3.8 h on 32 vCPUs (Intel Xeon).", "r²SCAN+U single point, out of memory (96 atoms, 48 k-points, spin-polarised): 38 s on 32 vCPUs (AMD EPYC).", "Together these used 1099 vCPU-hours."]}}